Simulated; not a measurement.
{"formula": "Li2Te", "space_group": "Fm-3m", "property": "orbital make-up of the electronic states", "method": {"name": "r²SCAN, with Löwdin's projections of the states", "program": "our DFT code", "known_error": "In our tests on 61 crystals, our DFT code and VASP agreed within 0.05 eV on a centre and 1 point on a share nine times in ten, but another choice of orbitals often changes a share by 10 to 60% of itself, and typically moves a centre by 0.1 eV, or by 0.3 for an early metal's d and 0.7 for a metal's p."}, "notes": ["Our DFT code projects the states on free atoms' orbitals, made orthogonal by Löwdin's method, and our own script averages over energy, so counts and shares are approximate.", "A shell's centre is the mean energy of the middle 80% of its filled states, over all its element's atoms, and its marks are the means around their 10% and 90% points. Its count includes its share of the bonds, so a formally empty shell has one too.", "Energies are from the valence-band top, and states are counted down to −17 eV. A shell may have gaps between its marks, so its centre is a mean and needn't be a level. Weight in a distant band can pull a mark far out, and the centre too.", "The shares of the highest filled and the lowest empty state are means over any states that are degenerate with them. Those within 0.3 eV can differ, since a flatter band nearby can outweigh that state.", "These states are calculated without spin–orbit coupling, which would split Te 5p.", "The remaining notes are on the crystal's structure and ground state.", "The gap in r²SCAN is typically 20 to 30% too narrow, by our tests.", "With spin–orbit coupling a gap in r²SCAN is usually too narrow, so it needn't be nearer the real one than the gap without."], "caution": "Some of these results are doubtful; see the notes after them.", "values": {"filled_shells": {"Te 5s": {"electrons_per_atom": 1.7, "centre_eV": -9.82, "lower_mark_eV": -10.0, "upper_mark_eV": -9.6}, "Te 5p": {"electrons_per_atom": 5.3, "centre_eV": -1.37, "lower_mark_eV": -2.4, "upper_mark_eV": -0.5}}, "shares_within_0.3_eV_of_the_valence_band_top_percent": {"Te 5p": 98, "the rest": 2}, "shares_within_0.3_eV_of_the_conduction_band_bottom_percent": {"Te 5p": 2, "Te 5s": 1, "the rest": 97}, "shares_of_the_highest_filled_state_percent": {"Te 5p": 99, "the rest": 1}, "shares_of_the_lowest_empty_state_percent": {"the rest": 100}}, "structure": {"cell": {"a": 6.512}, "sites": [["Li", "8c", 0.25, 0.25, 0.25], ["Te", "4a", 0, 0, 0]], "relaxed_in": "r²SCAN", "starting_structure": "a measured one from the Crystallography Open Database"}, "ground_state": {"method": "r²SCAN", "program": "our DFT code", "energy_above_hull_meV_per_atom": 0, "magnetic_order": "none"}, "notes_on_the_results": {"notes": ["The rest of the states lies in shells that aren't named, such as most elements' outer s, or in no orbital, as between the atoms. At the conduction-band bottom it is so large that the named shells are a poor description. Most metals' empty p shells aren't projected on, so their neighbours' counts and shares take in part of that weight.", "The remaining notes are on the crystal's structure and ground state.", "Learned potentials relaxed some other structures of this formula and put them higher, and DFT didn't calculate them, so one may still be lower."]}, "run_times": {"this_property": ["Our DFT code, r²SCAN single point with density of states (3 atoms, 7×7×7 k-mesh, 15×15×15 k-mesh for the density of states): 3 s on 4 vCPUs (AMD EPYC)."]}}